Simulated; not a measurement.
{"material": "amorphous AlYO₃ on monolayer MoS₂", "family": "amorphous insulators on monolayer channels", "design": {"channel": "MoS2", "host": "Y", "guest": "Al", "share": 0.5, "nitrogen": 0}, "what": "one periodic stack of amorphous AlYO₃ and monolayer MoS₂, with two interfaces", "formula": "Al24Mo12Y24H8O76S24", "method": "A stack is periodic, with one perfect trigonal prismatic sheet of 12 formula units between the two faces of a film of the insulator. The film was melted and quenched alone by the learned potential PET-MAD, with every mass set to 25 u, and four hydrogens on each face, which extra anions balance (two H₂O in an oxide). Restraints kept it within 21 Å, the anions apart, and each hydrogen on an anion near its face. That potential, with D3's dispersion, laid the sheet on the film and set the stack's height. Then r²SCAN+rVV10 relaxed its atoms for up to about eight steps at Γ, and r²SCAN at one other k-point lined up the sheet and the film's middle by the potentials at their atoms. The insulator's edges are medians over 6 cells of the glass alone, which PET-MAD quenched and r²SCAN relaxed. They are from PBE0 with 1/ε∞ of exact exchange, in one snapshot of PET-MAD's zero-point and 300 K vibrations. The sheet is cut from the 2H crystal, as r²SCAN+rVV10 relaxes that. Its edges are the free sheet's in HSE06, each moved as spin–orbit coupling moves r²SCAN's. The code is our DFT code, but for the crystal, the spin–orbit shifts and the glass's ε∞, which are VASP's.", "check_against_measurements": {"summary": "This method failed its check, against 20 barriers for holes by photoemission on MoS₂ and WS₂ of one or more layers. A change of insulator was 1.31 eV off (root mean square), where 0.5 was allowed and predicting no change gives 1.28. The values were 1.0 eV off, and the worst, one each of TiO₂ and ZnO, 2.5 eV. Three changes of channel on silica were 0.95 eV off, against 0.57. Six conduction edges by internal photoemission were from 0.4 eV too low to 1.4 eV too high. These figures are from before hydrogen was tethered to the anions in the melt. The channel's gap, which the barrier for electrons subtracts, is unchecked, as are the density, the permittivity and the bonds.", "properties": {}}, "caveats": ["The barriers rest on the dipoles of the film's faces, which the potential and the assumed amount of hydrogen set, and the standard errors leave that out. The potential feels no long-range field, and nothing keeps a film unpolarised. So a stack's barriers are for the film's middle, between faces whose own can differ by 2 eV. An insulator that is grown on a sheet may meet it quite differently, and its screening of the sheet's gap isn't included.", "A stack has a gap if r²SCAN gives it over 0.3 eV at its one k-point. The others are averaged in, and the mean is unsound if they are the majority.", "By our own rule, a cell is partly crystallised if its cations' strongest Bragg peak is over half a perfect crystal's. Glassy ones have 0.15 to 0.4 of it, and some lie between.", "The hybrid's gaps of these glasses can miss those of real films by about 2 eV either way. Silica's is 9.9 eV against a measured 8.9 (Afanas'ev and Stesmans, 2000).", "The quick quench leaves defects in some films, such as molecules of water, or silicon with under four anions."], "against_photoemission": "This very pair wasn't compared. In the check's Al₂O₃ on monolayer MoS₂, the insulator's conduction edge over the channel's valence edge is 0.31 eV above one group's measured value, and the barrier for holes is 0.61 eV below one group's measured value. In the check's Al₂O₃ on multilayer MoS₂, the barrier for holes is within 0.1 eV of the median of 2 series of measurements (whose values span 0.0 eV). In the check's Al₀.₅₇Hf₀.₄₃O₁.₇₂ on multilayer MoS₂, the barrier for holes is 0.18 eV below one group's measured value. In the check's Al₀.₇₁Hf₀.₂₉O₁.₆₅ on multilayer MoS₂, the barrier for holes is 0.25 eV below one group's measured value. This design may miss by another amount.", "this_stack": {"electron_barrier_ev": 3.028, "hole_barrier_ev": 1.301, "r2scan_gap_at_one_k_point_ev": 1.648}, "mean_of_all_stacks": {"electron_barrier_ev": 3.082, "hole_barrier_ev": 1.247, "percent_with_a_gap": 100.0}, "partly_crystallised": false, "strongest_bragg_peak_of_the_cations": 0.169, "closest_pair_across_without_hydrogen": {"atoms": "S–O", "angstrom": 2.95}, "hydrogens_on_no_anion": 0, "oxygens_with_two_or_more_hydrogens": 0, "quench_ps": 14.4, "structure_from_learned_potential": {"lattice_angstrom": [[11.0, 0.0, 0.0], [-5.5, 9.526, 0.0], [0.0, 0.0, 26.007]], "sites_fractional": [["Mo", 0.1621, 0.6566, 0.0581], ["S", 0.8294, 0.3232, 0.998], ["S", 0.8277, 0.3235, 0.1172], ["Mo", 0.3289, 0.9899, 0.0581], ["S", 0.9958, 0.6565, 0.998], ["S", 0.9941, 0.6553, 0.1176], ["Mo", 0.1615, 0.157, 0.059], ["S", 0.8294, 0.8239, 0.9975], ["S", 0.824, 0.8209, 0.1147], ["Mo", 0.3298, 0.4892, 0.0584], ["S", 0.9969, 0.1575, 0.9981], ["S", 0.9932, 0.1557, 0.1181], ["Mo", 0.4947, 0.8226, 0.0568], ["S", 0.165, 0.49, 0.9995], ["S", 0.1626, 0.4902, 0.118], ["Mo", 0.4949, 0.3224, 0.0575], ["S", 0.1605, 0.9901, 0.0], ["S", 0.1614, 0.9889, 0.1182], ["Mo", 0.6594, 0.6538, 0.0561], ["S", 0.3273, 0.3219, 0.9984], ["S", 0.3301, 0.3238, 0.118], ["Mo", 0.8282, 0.9912, 0.0568], ["S", 0.4927, 0.6545, 0.9969], ["S", 0.4962, 0.6573, 0.1169], ["Mo", 0.6613, 0.1566, 0.0572], ["S", 0.3272, 0.8232, 0.9976], ["S", 0.3295, 0.8231, 0.1176], ["Mo", 0.8283, 0.4895, 0.0573], ["S", 0.4942, 0.1558, 0.9979], ["S", 0.4962, 0.1574, 0.1174], ["Mo", 0.9945, 0.8217, 0.0579], ["S", 0.6615, 0.4875, 0.9971], ["S", 0.6617, 0.4902, 0.1166], ["Mo", 0.9954, 0.3227, 0.0582], ["S", 0.6614, 0.9903, 0.9968], ["S", 0.6614, 0.9903, 0.1165], ["O", 0.8378, 0.3751, 0.5804], ["O", 0.3514, 0.7048, 0.547], ["O", 0.1163, 0.0013, 0.7975], ["O", 0.8215, 0.0144, 0.7543], ["Y", 0.3329, 0.6232, 0.633], ["Al", 0.2465, 0.5331, 0.3315], ["O", 0.6646, 0.1504, 0.8234], ["O", 0.1825, 0.6211, 0.3751], ["Al", 0.0273, 0.5748, 0.845], ["O", 0.3703, 0.5289, 0.3745], ["Al", 0.0787, 0.1251, 0.5429], ["Y", 0.0183, 0.1522, 0.7891], ["Al", 0.7898, 0.3117, 0.792], ["Y", 0.3141, 0.7651, 0.7526], ["Y", 0.2737, 0.8261, 0.3364], ["O", 0.4505, 0.3464, 0.3191], ["Y", 0.9067, 0.8146, 0.822], ["O", 0.3638, 0.4466, 0.6403], ["Al", 0.5168, 0.09, 0.7755], ["O", 0.1113, 0.3705, 0.3117], ["O", 0.0875, 0.094, 0.4784], ["O", 0.0628, 0.4833, 0.8946], ["Y", 0.7883, 0.8058, 0.601], ["O", 0.2218, 0.5541, 0.7095], ["Y", 0.8523, 0.8014, 0.3716], ["Y", 0.3323, 0.6119, 0.4459], ["O", 0.6535, 0.8512, 0.5385], ["O", 0.6366, 0.117, 0.6474], ["O", 0.8634, 0.7076, 0.7406], ["O", 0.5217, 0.2947, 0.6373], ["Al", 0.9662, 0.4432, 0.6269], ["O", 0.4978, 0.739, 0.8627], ["O", 0.8135, 0.7246, 0.5143], ["Al", 0.5265, 0.7956, 0.3018], ["O", 0.6654, 0.7551, 0.6773], ["O", 0.9296, 0.8831, 0.222], ["Y", 0.8282, 0.9834, 0.2744], ["Y", 0.7475, 0.5017, 0.5431], ["O", 0.0227, 0.955, 0.5689], ["O", 0.8868, 0.9925, 0.849], ["O", 0.9486, 0.5157, 0.6868], ["Al", 0.5293, 0.4582, 0.6479], ["O", 0.2966, 0.0237, 0.3696], ["O", 0.9433, 0.3403, 0.4049], ["Y", 0.6832, 0.9585, 0.6932], ["O", 0.7408, 0.682, 0.8835], ["O", 0.7674, 0.8778, 0.4318], ["O", 0.2663, 0.0253, 0.8946], ["O", 0.8339, 0.1075, 0.339], ["O", 0.6072, 0.8987, 0.2436], ["O", 0.1888, 0.6218, 0.8146], ["O", 0.2751, 0.9777, 0.6241], ["O", 0.3019, 0.0288, 0.4847], ["O", 0.1142, 0.5814, 0.481], ["Al", 0.0414, 0.4339, 0.7193], ["Al", 0.442, 0.9786, 0.6385], ["Y", 0.3821, 0.3664, 0.7722], ["O", 0.0357, 0.7351, 0.8652], ["O", 0.5063, 0.9034, 0.3471], ["O", 0.8625, 0.4773, 0.8195], ["Y", 0.2276, 0.0166, 0.7223], ["Y", 0.6771, 0.9506, 0.8254], ["Al", 0.4984, 0.8638, 0.5264], ["Y", 0.952, 0.5539, 0.4043], ["Al", 0.3854, 0.1095, 0.4261], ["O", 0.1314, 0.8012, 0.2776], ["O", 0.5774, 0.2999, 0.5164], ["O", 0.7596, 0.5742, 0.3771], ["Al", 0.6761, 0.2622, 0.4718], ["Al", 0.687, 0.763, 0.4845], ["O", 0.6628, 0.2672, 0.7419], ["O", 0.1244, 0.558, 0.5971], ["O", 0.1, 0.1956, 0.3845], ["O", 0.8208, 0.0091, 0.6256], ["O", 0.5403, 0.6082, 0.4615], ["O", 0.4379, 0.0673, 0.7037], ["O", 0.0042, 0.9643, 0.3136], ["O", 0.351, 0.6746, 0.2903], ["O", 0.2008, 0.3481, 0.8132], ["O", 0.9624, 0.7612, 0.6395], ["O", 0.4968, 0.994, 0.5682], ["Y", 0.9859, 0.3481, 0.4878], ["Y", 0.5319, 0.4771, 0.3933], ["Al", 0.9921, 0.2582, 0.3579], ["O", 0.6544, 0.5675, 0.603], ["O", 0.6854, 0.797, 0.3173], ["O", 0.4024, 0.1879, 0.7904], ["O", 0.0229, 0.7797, 0.4114], ["Al", 0.1033, 0.8683, 0.6001], ["Y", 0.7628, 0.1283, 0.5768], ["O", 0.752, 0.1598, 0.4904], ["Al", 0.2766, 0.0448, 0.8295], ["Al", 0.0724, 0.9108, 0.2612], ["O", 0.2153, 0.0872, 0.2494], ["O", 0.3581, 0.2597, 0.421], ["Y", 0.3947, 0.1481, 0.5565], ["Al", 0.5901, 0.2264, 0.6816], ["O", 0.1856, 0.194, 0.7154], ["Y", 0.6598, 0.0078, 0.4073], ["O", 0.5414, 0.9347, 0.7601], ["Y", 0.1542, 0.2627, 0.6419], ["O", 0.4826, 0.8529, 0.4596], ["O", 0.0034, 0.3276, 0.6617], ["Al", 0.1741, 0.6592, 0.5404], ["Y", 0.2373, 0.1654, 0.3326], ["Al", 0.1955, 0.2441, 0.4413], ["O", 0.4563, 0.4784, 0.8441], ["O", 0.8211, 0.4364, 0.471], ["O", 0.2007, 0.387, 0.471], ["Al", 0.5874, 0.6481, 0.85], ["O", 0.1458, 0.7917, 0.7187], ["O", 0.9954, 0.2197, 0.5571], ["O", 0.2406, 0.2107, 0.5744], ["O", 0.6726, 0.7289, 0.7919], ["O", 0.3384, 0.9466, 0.7982], ["O", 0.946, 0.3178, 0.7683], ["O", 0.4321, 0.8285, 0.6645], ["O", 0.566, 0.1638, 0.4217], ["Al", 0.9734, 0.6859, 0.6982], ["Y", 0.0622, 0.8799, 0.4835], ["Al", 0.6897, 0.6707, 0.73], ["Y", 0.2793, 0.5257, 0.8635], ["O", 0.5618, 0.4933, 0.7159], ["O", 0.115, 0.7774, 0.5473], ["H", 0.277, 0.1121, 0.2205], ["H", 0.5055, 0.3732, 0.2883], ["H", 0.9029, 0.8372, 0.189], ["H", 0.5532, 0.9085, 0.2167], ["H", 0.9916, 0.4218, 0.9183], ["H", 0.237, 0.0765, 0.9162], ["H", 0.1179, 0.8056, 0.8833], ["H", 0.7439, 0.6223, 0.9097]]}, "structure_after_r2scan": {"lattice_angstrom": [[11.0, 0.0, 0.0], [-5.5, 9.526, 0.0], [0.0, 0.0, 26.007]], "sites_fractional": [["Mo", 0.2108, 0.6208, 0.049], ["S", 0.8759, 0.2866, 0.9892], ["S", 0.878, 0.2866, 0.1084], ["Mo", 0.3769, 0.9537, 0.049], ["S", 0.0445, 0.6229, 0.9899], ["S", 0.0443, 0.6203, 0.1095], ["Mo", 0.2105, 0.1205, 0.049], ["S", 0.8784, 0.7874, 0.9885], ["S", 0.8755, 0.787, 0.1079], ["Mo", 0.3782, 0.4547, 0.0494], ["S", 0.045, 0.1207, 0.9881], ["S", 0.0432, 0.1212, 0.1085], ["Mo", 0.5439, 0.7873, 0.0482], ["S", 0.2148, 0.4564, 0.9877], ["S", 0.2102, 0.4535, 0.1087], ["Mo", 0.5445, 0.2871, 0.0491], ["S", 0.2097, 0.9527, 0.9894], ["S", 0.211, 0.9547, 0.1095], ["Mo", 0.7101, 0.6202, 0.0483], ["S", 0.3787, 0.2887, 0.9898], ["S", 0.3774, 0.287, 0.1093], ["Mo", 0.8774, 0.9547, 0.048], ["S", 0.5434, 0.6202, 0.9885], ["S", 0.5449, 0.6219, 0.1088], ["Mo", 0.7096, 0.1195, 0.0485], ["S", 0.3763, 0.7871, 0.9884], ["S", 0.378, 0.7871, 0.1089], ["Mo", 0.8776, 0.4546, 0.0491], ["S", 0.5425, 0.1202, 0.9886], ["S", 0.5442, 0.1199, 0.1091], ["Mo", 0.0442, 0.7877, 0.0498], ["S", 0.711, 0.4534, 0.9886], ["S", 0.7108, 0.4545, 0.1089], ["Mo", 0.0453, 0.2879, 0.048], ["S", 0.7102, 0.9536, 0.9877], ["S", 0.7109, 0.9538, 0.1083], ["O", 0.8278, 0.3883, 0.5849], ["O", 0.3421, 0.7104, 0.5515], ["O", 0.0992, 0.0, 0.7996], ["O", 0.8028, 0.029, 0.7605], ["Y", 0.3162, 0.6205, 0.6387], ["Al", 0.2303, 0.5475, 0.335], ["O", 0.6602, 0.1515, 0.8287], ["O", 0.1668, 0.6343, 0.3789], ["Al", 0.0114, 0.5717, 0.851], ["O", 0.3548, 0.5416, 0.3773], ["Al", 0.0736, 0.1394, 0.5407], ["Y", 0.0031, 0.1502, 0.7923], ["Al", 0.7778, 0.3147, 0.797], ["Y", 0.2982, 0.7811, 0.7589], ["Y", 0.256, 0.8378, 0.3397], ["O", 0.4387, 0.3592, 0.3207], ["Y", 0.8979, 0.8148, 0.8266], ["O", 0.3337, 0.4327, 0.654], ["Al", 0.5193, 0.0868, 0.7791], ["O", 0.0915, 0.3892, 0.3137], ["O", 0.075, 0.1015, 0.4769], ["O", 0.048, 0.4714, 0.897], ["Y", 0.7785, 0.8194, 0.6042], ["O", 0.2191, 0.563, 0.7201], ["Y", 0.8402, 0.8139, 0.3747], ["Y", 0.3205, 0.6236, 0.45], ["O", 0.6455, 0.8632, 0.5428], ["O", 0.6243, 0.1234, 0.6516], ["O", 0.8537, 0.7122, 0.7451], ["O", 0.5051, 0.2968, 0.6424], ["Al", 0.9562, 0.4605, 0.6314], ["O", 0.4959, 0.7363, 0.871], ["O", 0.8042, 0.7367, 0.5181], ["Al", 0.5108, 0.8093, 0.3064], ["O", 0.6671, 0.7713, 0.6801], ["O", 0.9134, 0.8996, 0.222], ["Y", 0.8116, 0.9946, 0.2783], ["Y", 0.7347, 0.5137, 0.547], ["O", 0.0178, 0.9735, 0.5723], ["O", 0.8744, 0.9864, 0.8551], ["O", 0.9451, 0.5322, 0.6923], ["Al", 0.5094, 0.4593, 0.6506], ["O", 0.2854, 0.0374, 0.372], ["O", 0.9299, 0.3515, 0.4082], ["Y", 0.6719, 0.9658, 0.6973], ["O", 0.715, 0.6431, 0.8792], ["O", 0.7553, 0.8887, 0.4352], ["O", 0.2795, 0.1312, 0.8908], ["O", 0.8206, 0.119, 0.3424], ["O", 0.591, 0.9132, 0.2481], ["O", 0.1788, 0.6387, 0.8221], ["O", 0.264, 0.989, 0.6279], ["O", 0.2921, 0.042, 0.4871], ["O", 0.1054, 0.5938, 0.4859], ["Al", 0.0347, 0.4455, 0.7241], ["Al", 0.4283, 0.9818, 0.6421], ["Y", 0.3348, 0.3936, 0.7552], ["O", 0.0157, 0.728, 0.8746], ["O", 0.4899, 0.9152, 0.3521], ["O", 0.8424, 0.4751, 0.8285], ["Y", 0.2164, 0.038, 0.7225], ["Y", 0.6669, 0.9476, 0.8314], ["Al", 0.4875, 0.871, 0.5314], ["Y", 0.9352, 0.5632, 0.4066], ["Al", 0.3748, 0.1235, 0.4286], ["O", 0.1164, 0.8166, 0.2796], ["O", 0.5666, 0.3104, 0.5209], ["O", 0.7457, 0.5873, 0.3803], ["Al", 0.6641, 0.2744, 0.4755], ["Al", 0.6768, 0.7738, 0.4881], ["O", 0.646, 0.2626, 0.7478], ["O", 0.115, 0.5773, 0.6027], ["O", 0.0927, 0.2142, 0.3841], ["O", 0.8233, 0.0306, 0.631], ["O", 0.5296, 0.6199, 0.4645], ["O", 0.4248, 0.0621, 0.7082], ["O", 0.9879, 0.9758, 0.3151], ["O", 0.3355, 0.6894, 0.294], ["O", 0.1708, 0.3533, 0.8132], ["O", 0.952, 0.7718, 0.6422], ["O", 0.4848, 0.0013, 0.5723], ["Y", 0.9742, 0.3611, 0.4908], ["Y", 0.5179, 0.4906, 0.3956], ["Al", 0.9785, 0.2723, 0.3601], ["O", 0.6272, 0.5733, 0.6042], ["O", 0.6695, 0.8086, 0.3211], ["O", 0.3515, 0.2148, 0.7765], ["O", 0.0113, 0.7911, 0.4131], ["Al", 0.0933, 0.881, 0.6029], ["Y", 0.7502, 0.14, 0.5803], ["O", 0.7398, 0.1724, 0.4942], ["Al", 0.2735, 0.0898, 0.8266], ["Al", 0.0549, 0.9239, 0.2624], ["O", 0.1978, 0.1, 0.2501], ["O", 0.3472, 0.273, 0.4226], ["Y", 0.3827, 0.1573, 0.56], ["Al", 0.5713, 0.2271, 0.6872], ["O", 0.1308, 0.1825, 0.7153], ["Y", 0.6465, 0.0184, 0.4118], ["O", 0.5253, 0.9278, 0.7659], ["Y", 0.1043, 0.2387, 0.6399], ["O", 0.4726, 0.863, 0.4645], ["O", 0.0015, 0.3492, 0.6645], ["Al", 0.1666, 0.6728, 0.5451], ["Y", 0.2271, 0.1767, 0.3339], ["Al", 0.1839, 0.2568, 0.4418], ["O", 0.4328, 0.4917, 0.8275], ["O", 0.8087, 0.4491, 0.4745], ["O", 0.1874, 0.3958, 0.4735], ["Al", 0.574, 0.6435, 0.8465], ["O", 0.1374, 0.8101, 0.7234], ["O", 0.9829, 0.2264, 0.5579], ["O", 0.2331, 0.2276, 0.5735], ["O", 0.6679, 0.7466, 0.793], ["O", 0.3471, 0.9876, 0.8069], ["O", 0.9331, 0.3293, 0.7712], ["O", 0.4193, 0.8298, 0.6669], ["O", 0.5552, 0.1774, 0.4249], ["Al", 0.9674, 0.7015, 0.7018], ["Y", 0.0546, 0.8895, 0.4856], ["Al", 0.6827, 0.6799, 0.7324], ["Y", 0.2683, 0.527, 0.8637], ["O", 0.5548, 0.5071, 0.7165], ["O", 0.109, 0.7928, 0.5503], ["H", 0.2658, 0.1237, 0.2233], ["H", 0.4956, 0.3902, 0.2904], ["H", 0.887, 0.8522, 0.1893], ["H", 0.5341, 0.922, 0.2222], ["H", 0.9703, 0.3884, 0.9115], ["H", 0.2041, 0.1435, 0.9031], ["H", 0.1028, 0.794, 0.8908], ["H", 0.7221, 0.5591, 0.8767]]}, "definitions": "The barrier for holes is the channel's valence edge less the insulator's, and that for electrons is the insulator's conduction edge less the channel's. By our own rule, the glass's valence edge passes over one filled level for every 20 anions, which in oxides usually puts it 0.2 to 0.7 eV under the highest, and with nitrogen can put it further. Its conduction edge passes over up to as many empty levels that are spread over fewer than ten atoms.", "run_times": ["r²SCAN and HSE06 on the channel in our DFT code, 2 runs (3 to 12 atoms): 8 to 30 s each on 16 vCPUs (AMD EPYC, Intel Xeon).", "melt, quench and vibrations of the glass with PET-MAD, 6 runs (110 atoms): 1,494 to 2,301 s each on 4 vCPUs (AMD EPYC).", "r²SCAN relaxation of the glass in our DFT code, 6 runs (110 atoms): 90 to 662 s each on 16 vCPUs (AMD EPYC, Intel Xeon).", "levels of the glass in our DFT code, once with HSE06 and twice with dielectric-dependent PBE0, 6 runs (110 atoms): 173 to 328 s each on 16 vCPUs (AMD EPYC, Intel Xeon).", "melt and quench of the film with PET-MAD, 16 runs (132 atoms): 1,125 to 2,177 s each on 4 vCPUs (AMD EPYC, Intel Xeon).", "relaxation of the sheet on the film with PET-MAD and D3, 16 runs (168 atoms): 234 to 1,370 s each on 4 vCPUs (AMD EPYC, Intel Xeon).", "r²SCAN+rVV10 relaxation of the stack in our DFT code, 16 runs (168 atoms): 54 to 119 s each on 16 vCPUs (AMD EPYC)."]}